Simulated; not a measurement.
{"formula": "Ba2Ca2Sb2S", "space_group": "I4/mmm", "property": "Seebeck coefficient against doping and temperature", "of": {"carriers": "holes"}, "method": {"name": "Boltzmann equation at a constant relaxation time, on r²SCAN's bands with spin–orbit coupling and without rVV10", "program": "The DFT code and BoltzTraP2 26.3.1", "known_error": "In our tests on 18 doped crystals with gaps under 1 eV in r²SCAN, it missed 76 measured coefficients by 24 μV/K in the median, and nine in ten by under 100. Our checks add no k-points between the lines that a note describes, so a value can occasionally be off by several times what they show, above all where many bands cross near an edge, as in a supercell."}, "notes": ["Each mass is that of one parabolic band with as many holes and the same conductivity or Seebeck coefficient. Those are of the holes alone, and count the undoped crystal's own among them.", "The values without an axis are for grains of all orientations side by side.", "While one sign of carrier conducts, the coefficient depends on how the relaxation time changes with energy, and not on its length. The second set of values has scattering in proportion to the density of states, which in doped crystals missed measurements by more, nearly always falling short, and sometimes had the wrong sign.", "The highest power factor is sought among the dopings of 10¹⁷ to 10²¹ per cm³ that give the coefficient the carriers' own sign, and leave the Fermi level within 0.5 eV of the gap.", "Doping only moves the Fermi level in the static crystal's bands, which is crude at 10²¹ per cm³. Phonon drag and polarons are left out, and whether the crystal can be so doped or so heated isn't calculated.", "The remaining notes are on the crystal's structure and ground state.", "Without spin–orbit coupling, a narrow gap in r²SCAN+rVV10 of a compound of Sb, Te, Hg or Tl can be too wide as well as too narrow.", "With spin–orbit coupling a gap in r²SCAN+rVV10 is usually too narrow, so it needn't be nearer the real one than the gap without."], "caution": "Some of these results are doubtful; see the notes after them.", "values": {"net_doping_per_cm3": [1e+18, 1e+19, 1e+20, 1e+21], "seebeck_coefficient_microvolt_per_K": {"300 K": [426, 242, 106, 19], "600 K": [544, 351, 172, 45], "900 K": [219, 402, 222, 75]}, "seebeck_coefficient_with_scattering_by_density_of_states_microvolt_per_K": {"300 K": [333, 145, 36, -19], "600 K": [445, 256, 93, -16], "900 K": [-80, 301, 141, 0]}, "seebeck_coefficient_by_axis_microvolt_per_K": {"a": {"300 K": [416, 231, 100, 23], "600 K": [537, 344, 169, 51], "900 K": [185, 398, 222, 82]}, "c": {"300 K": [534, 338, 134, 3], "600 K": [587, 389, 189, 16], "900 K": [436, 418, 224, 42]}}, "conductivity_over_relaxation_time_1e18_per_ohm_m_s": {"300 K": [0.085, 0.8, 5.9, 26], "600 K": [0.058, 0.56, 4.8, 24], "900 K": [0.083, 0.43, 3.9, 22]}, "conductivity_over_relaxation_time_by_axis_1e18_per_ohm_m_s": {"a": {"300 K": [0.12, 1.1, 7.3, 32], "600 K": [0.073, 0.71, 6.0, 30], "900 K": [0.11, 0.53, 4.8, 28]}, "c": {"300 K": [0.021, 0.23, 3.1, 14], "600 K": [0.026, 0.26, 2.6, 12], "900 K": [0.034, 0.22, 2.1, 11]}}, "undoped_seebeck_coefficient_microvolt_per_K": {"300 K": -85, "600 K": -113, "900 K": -108}, "undoped_seebeck_coefficient_with_scattering_by_density_of_states_microvolt_per_K": {"300 K": -480, "600 K": -388, "900 K": -300}, "undoped_seebeck_coefficient_by_axis_microvolt_per_K": {"a": {"300 K": -96, "600 K": -151, "900 K": -144}, "c": {"300 K": null, "600 K": 217, "900 K": 211}}, "undoped_conductivity_over_relaxation_time_1e18_per_ohm_m_s": {"300 K": 1.9e-06, "600 K": 0.0046, "900 K": 0.079}, "undoped_conductivity_over_relaxation_time_by_axis_1e18_per_ohm_m_s": {"a": {"300 K": 2.6e-06, "600 K": 0.0063, "900 K": 0.11}, "c": {"300 K": 4.4e-07, "600 K": 0.0014, "900 K": 0.024}}, "undoped_carriers_of_each_sign_per_cm3": {"300 K": 10000000000000.0, "600 K": 3.2e+16, "900 K": 6.8e+17}, "fermi_level_below_the_valence_band_top_eV": {"300 K": [-0.06, 0.01, 0.1, 0.33], "600 K": [-0.2, -0.07, 0.06, 0.31], "900 K": [-0.34, -0.18, 0.01, 0.28]}, "conductivity_mass_in_electron_masses": {"300 K": [0.33, 0.35, 0.48, 1.1], "600 K": [0.49, 0.5, 0.58, 1.2], "900 K": [0.66, 0.67, 0.73, 1.3]}, "seebeck_mass_in_electron_masses": {"300 K": [0.59, 0.63, 0.83, 0.64], "600 K": [0.76, 0.77, 0.81, 0.76], "900 K": [0.82, 0.82, 0.83, 0.87]}, "highest_power_factor_over_relaxation_time_1e10_W_per_m_K2_s": {"300 K": 6.8, "600 K": 14, "900 K": 20}, "doping_at_that_power_factor_per_cm3": {"300 K": 7e+19, "600 K": 1e+20, "900 K": 2e+20}, "seebeck_coefficient_at_that_power_factor_microvolt_per_K": {"300 K": 127, "600 K": 162, "900 K": 170}, "gap_of_these_bands_eV": 0.7}, "structure": {"cell": {"a": 5.221, "c": 17.949}, "sites": [["Ba", "4e", 0, 0, 0.1742], ["Ca", "4c", 0, 0.5, 0], ["Sb", "4e", 0, 0, 0.3738], ["S", "2a", 0, 0, 0]], "relaxed_in": "r²SCAN+rVV10", "starting_structure": "a calculated one from the Alexandria database"}, "ground_state": {"method": "r²SCAN+rVV10", "program": "dft", "energy_above_hull_meV_per_atom": 0, "magnetic_order": "none"}, "notes_on_the_results": {"notes": ["The undoped crystal's own electrons and holes change the coefficient by 10 μV/K or more up to 10¹⁸ per cm³ at 900 K, and the second set's often at heavier doping and lower temperature too. Those values hang on the gap, and on giving electrons and holes the same relaxation time. r²SCAN usually makes a gap too narrow. HSE06 gives these bands a gap of 0.88 eV.", "The bands have a gap of 0.70 eV, against a gap of 0.88 eV without spin–orbit coupling.", "Within 0.3 eV of their top, the valence bands have maxima at the zone-boundary point k = (0, 0, 1) (one valley), at Γ (one valley, 0.07 eV lower) and at Γ (one valley, 0.10 eV lower). Here k is in the reciprocal axes of the conventional cell. Valleys with a barrier of under 15 meV between them count as one. Where two bands cross, the interpolation can make the crossing look like a valley.", "The sums count the calculated bands' states within 1.2 eV of the band edges, with BoltzTraP2's limit on the Fermi function's argument (fd._FD_XMAX) set to 60. For the second set, our script finds the mean squared velocity at each energy in bins of 0.005 meV, on up to eight randomly shifted k-meshes.", "BoltzTraP2 interpolated the bands from 176 k-points that symmetry leaves distinct, and misses further points near the edges by about 1 meV. The crystal's lattice planes lie up to 9.0 Å apart, so each k-point near a band edge was put on a line of 12 across the zone, at right angles to those planes. As a check, the sums were repeated with lines of half as many, and with a Fourier series that is smoother from one line to the next, each time with other random shifts. That changes the given tables of Seebeck coefficients and conductivities by 5% or less, with a coefficient's size taken as at least 86 μV/K and at most 500. Any that it changes by over 5%, or doesn't give, is null, as is an axis's coefficient wherever its conductivity is. So is any mass or power factor that rests on one, or itself changes by over 10%, or whose best doping isn't settled.", "The undoped values hang on the gap, and the coefficient above all on the assumption that electrons and holes have the same relaxation time. At 300 and 600 K they hold only for a perfect crystal, since a real one's defects can outnumber so few carriers."]}, "run_times": {"this_property": ["r²SCAN single point, 2 runs (7 atoms): 6 s (36 k-points) and 8 s (147 k-points) on 4 vCPUs (AMD EPYC).", "r²SCAN single point with band energies, 2 runs (7 atoms, 100 k-points): 13 s (bands at 10 k-points) and 20 s (bands at 61 k-points) on 4 vCPUs (AMD EPYC).", "r²SCAN+SOC single point with band energies, 4 runs (7 atoms, 72 k-points): from 5 s (bands at 11 k-points) to 17 s (bands at 37 k-points) on 16 vCPUs, summing to 43 s.", "r²SCAN+SOC single point with band energies (7 atoms, 72 k-points, bands at 113 k-points): 2.5 min on 4 vCPUs (Intel Xeon).", "BoltzTraP2, band interpolation and Boltzmann transport, 3 runs (7 atoms, 9 bands): from 12 s to 18 s (both of those: 176 irreducible k-points) on 4 vCPUs (AMD EPYC), summing to 47 s.", "BoltzTraP2, band interpolation and search for valleys (7 atoms, 9 bands, 69 irreducible k-points): 3 s on 4 vCPUs (Intel Xeon).", "Together these used 28 vCPU-minutes."]}}